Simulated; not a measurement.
{"subject": "Segregation of Sn to the coincidence interface of Rh(111) with Al-terminated α-Al2O3(0001)", "series": ["Guests at the coincidence interface of Rh(111) with Al-terminated α-Al2O3(0001), in which the guest changes", "Sn at the interfaces of Rh (fcc), in which the other material or the faces that meet changes"], "method": "Plane-wave PAW r²SCAN, at a cutoff of 540 eV, with no spin–orbit coupling, zero-point energy or entropy. The periodic cell has 164 sites and one guest for every 0.75 nm² of the interface, 9.3 Å from its images. Its size is fixed, and its second interface, whose atoms are held, is 15.2 Å away across the Rh. The learned potential PET-MAD proposed forms at the interface from 19 starts. r²SCAN relaxed 6 of those forms, mostly the likeliest to be lowest. The perfect crystal, in a cell of 108 sites, was searched likewise. The starts had the guest both on sites and in holes, and an atom that it replaces goes to the perfect crystal. One of the forms at the interface came instead from our search for this guest's hops. A guest beside a vacancy wasn't tried, and a large one may lie lower there. Nor was it tried on the sites of the Al2O3 or inside that, where it may lie lower. Relaxations ran to 0.015 eV/Å, looser than the program's default, on 6 k-points with a Gaussian smearing of 0.25 eV. Each energy is a single point on 33 k-points, at a smearing of 0.15 eV, with a search for lower electronic states, extrapolated to no smearing. In those the program solves a few k-points and interpolates to the rest, which isn't its default, and the search's trials take a coarser mesh. The other cells' meshes are about as dense. The other methods are such single points on r²SCAN's lowest structures, scaled to their own volume of Rh: PBEsol (510 eV, lengths × 0.9943) and RPBE (510 eV, lengths × 1.0142). Neighbours are an element's atoms up to 1.25 times as far as its nearest. A segregation energy is a form's energy less that of the guest's lowest form in the perfect crystal, so a negative one means that the interface binds it. Whether the guest would dissolve or precipitate isn't tested.", "known_errors": "In our tests on 6 cases at interfaces, twice the area moved the lowest segregation energy by 0.04 eV on average (8% of the mean size, and at most 0.11 eV), and the change in the work of separation by 0.07 eV on average (8% of the mean size, and at most 0.18 eV). Harder searches on other potentials found a form over 0.05 eV lower, in the bulk or at the interface, in none of 20 random cases, and on the faces in 4 of 20. None of those tests had a compound wire or SiO2. ", "lab_check": "Too few measurements could be compared to pass or fail our segregation energies at interfaces. Against the only one, a loosely measured enthalpy at Al's interface with Al₂O₃, r²SCAN bound the guest too weakly, by 57% of the measured size.", "clean_interface": {"method": "r²SCAN", "surface_cells_of_wire_and_partner": [3, 1], "angle_between_their_shortest_lattice_vectors_deg": 30.0, "wire_strain_percent": 0, "partner_principal_strains_percent": [-2.2, -2.2], "wire_thickness_A": 15.2, "partner_thickness_A": 9.7, "wire_atoms_in_a_full_layer": 12, "wire_atoms_added_at_the_interface": 0, "wires_outer_layers": [{"atoms": 12, "spacing_from_the_partners_first_layer_A": 1.94}], "pairs_across_the_interface": {"Rh-Al": {"shortest_A": 2.54, "within_3.16_A": {"pairs_per_nm2": 16.0, "mean_A": 2.54}}, "Rh-O": {"shortest_A": 2.33, "within_2.5_A": {"pairs_per_nm2": 16.0, "mean_A": 2.33}}}, "work_of_separation_J_m2": 1.43, "work_of_parting_one_layer_within_the_wire_J_m2": 4.7, "found_by": "learned potentials' searches over translations and the number of the wire's atoms, with the lowest forms relaxed in r²SCAN. The orientation and termination were chosen, and the interface was kept sharp.", "works_between_the_materials": "They're of this form in a slab with the oxide's far face bare, since a second interface raises them."}, "doubts": ["Some of these results are doubtful; see the notes after them."], "in_the_perfect_crystal": [{"form": "in place of Rh", "r²SCAN": {"site_without_the_guest": {"neighbours": "12 Rh at a mean 2.69 Å", "Voronoi_volume_A3": 13.7}, "guest_to_neighbours_A": {"Rh": [2.73, 2.73, 2.73, 2.73, 2.73, 2.73, 2.73, 2.73, 2.73, 2.73, 2.73, 2.73]}, "guest_Voronoi_volume_A3": 14.4, "largest_move_of_the_host_A": 0.04, "guest_Bader_charge_e": 0.91}}], "at_the_interface": [{"form": "in place of Rh, 3.1 Å from the plane (the roomiest site)", "such_places_per_nm2": 5.33, "r²SCAN": {"site_without_the_guest": {"neighbours": "12 Rh at a mean 2.70 Å", "Voronoi_volume_A3": 13.8}, "guest_to_neighbours_A": {"Rh": [2.72, 2.72, 2.72, 2.72, 2.72, 2.72, 2.72, 2.72, 2.72, 2.79, 2.79, 2.79]}, "guest_Voronoi_volume_A3": 14.5, "largest_move_of_the_host_A": 0.07, "guest_Bader_charge_e": 0.94, "segregation_energy_eV": -0.28}}, {"form": "in place of Rh, 3.1 Å from the plane", "such_places_per_nm2": 5.33, "r²SCAN": {"site_without_the_guest": {"neighbours": "12 Rh at a mean 2.68 Å", "Voronoi_volume_A3": 13.5}, "guest_to_neighbours_A": {"Rh": [2.7, 2.7, 2.7, 2.72, 2.72, 2.72, 2.72, 2.72, 2.72, 2.73, 2.73, 2.73]}, "guest_Voronoi_volume_A3": 14.2, "largest_move_of_the_host_A": 0.06, "guest_Bader_charge_e": 0.96, "segregation_energy_eV": -0.24}}, {"form": "in place of Rh, 3.2 Å from the plane", "such_places_per_nm2": 5.33, "r²SCAN": {"site_without_the_guest": {"neighbours": "12 Rh at a mean 2.68 Å", "Voronoi_volume_A3": 13.5}, "guest_to_neighbours_A": {"Rh": [2.7, 2.7, 2.7, 2.72, 2.72, 2.72, 2.72, 2.72, 2.72, 2.72, 2.72, 2.72]}, "guest_Voronoi_volume_A3": 14.2, "largest_move_of_the_host_A": 0.06, "guest_Bader_charge_e": 0.96, "segregation_energy_eV": -0.23}}, {"form": "in place of Rh, 1.0 Å from the plane (the tightest site)", "such_places_per_nm2": 15.99, "r²SCAN": {"site_without_the_guest": {"neighbours": "1 O at a mean 2.33 Å, 1 Al at a mean 2.54 Å and 9 Rh at a mean 2.69 Å", "Voronoi_volume_A3": 13.5}, "guest_to_neighbours_A": {"O": [2.39], "Rh": [2.66, 2.66, 2.67, 2.68, 2.72, 2.72, 2.76, 2.79, 2.79], "Al": [2.78]}, "guest_Voronoi_volume_A3": 14.4, "largest_move_of_the_host_A": 0.24, "guest_Bader_charge_e": 0.92, "segregation_energy_eV": -0.08}}], "lowest_form": {"segregation_energy_eV": {"r²SCAN": -0.28, "PBEsol": -0.24, "RPBE": -0.21}, "agreement": "The methods agree on the sign. In r²SCAN, PBEsol and RPBE the interface binds the guest. They span 0.07 eV, or 25% of the largest."}, "cohesion": {"method": "The cell is parted between its two materials by 13 Å of vacuum, with a dipole correction, and relaxed. The change in the work of separation is the guest's energy on the faces less that in its lowest form at the interface (Rice and Wang's measure), so a positive one strengthens it and a negative one embrittles it. This is ideal brittle parting, with no plasticity, and it matters only as far as the guest gathers there. r²SCAN relaxed 2 of the potential's forms on the faces. The two materials stay joined at the cell's second interface.", "lab_check": "This sort missed its lab check, of the sign of a guest's effect on adhesion. With the guest in the lowest form that counted on either face, r²SCAN (in some cases r²SCAN+rVV10) had the right sign in 12 of 13 cases where it lowers a measured adhesion, and in 6 of 11 where it raises one (3 of 11 before we found values on oxides' faces unsound, and stopped counting them). With the guest kept on the wire's face those were 9 of 13 and 9 of 11. Most of the measurements are loose, and a bare face can be far more reactive than a real one.", "doubts": ["Some of these results are doubtful; see the notes after them."], "with_the_guest_on_the_face_of_the_wire": {"form": "in place of Rh, 0.4 Å beyond the outermost plane of the face of Rh", "r²SCAN": {"site_without_the_guest": {"neighbours": "9 Rh at a mean 2.68 Å"}, "guest_off_that_site_A": 0.37, "guest_to_neighbours_A": {"Rh": [2.75, 2.75, 2.75, 2.75, 2.75, 2.75, 2.93, 2.93, 2.94]}, "largest_move_of_the_host_A": 0.05, "guest_Bader_charge_e": 0.62, "change_in_work_function_eV": -0.1, "segregation_energy_eV": -1.35}, "change_in_work_of_separation_eV_per_guest": {"r²SCAN": -1.08, "PBEsol": -1.21, "RPBE": -1.0}, "at_this_coverage": {"r²SCAN": {"J_m2": -0.23, "percent_of_the_clean_work": -16.1}}, "agreement": "The methods agree on the sign. In r²SCAN, PBEsol and RPBE it lowers the work of this parting, which may not be the easiest. They span 0.21 eV, or 17% of the largest."}, "with_the_guest_on_the_face_of_the_other_material": "No value is given. In this cell a guest there can trade electrons with the wire, through the second interface, which it couldn't once they were parted. ", "notes_on_the_results": {"doubts": ["In r²SCAN, on the faces, the cell without the guest is magnetic, which may be an artefact."]}}, "structure": {"about": "The lowest form at the interface, relaxed in r²SCAN, in Å, from the guest outwards. The interface is normal to z.", "cell": [[8.062, 4.655, 0.0], [-8.062, 4.655, 0.0], [0.0, 0.0, 24.9]], "atoms": "Sn 0.00 0.00 0.00; Rh 1.45 -0.84 2.14; Rh 0.00 1.68 2.14; Rh -1.46 -0.84 2.14; Rh 2.72 0.00 -0.10; Rh -1.36 -2.35 -0.10; Rh 1.36 2.36 -0.11; Rh -1.36 2.36 -0.10; Rh -2.72 0.00 -0.11; Rh 1.36 -2.35 -0.11; Rh -1.36 0.78 -2.31; Rh 0.00 -1.57 -2.31; Rh 1.36 0.78 -2.31; Rh 2.61 1.51 2.09; Rh -2.61 1.50 2.09; Rh 0.00 -3.01 2.09; Rh -2.68 -1.55 -2.28; Rh 2.68 -1.55 -2.28; Rh 0.00 3.10 -2.28; Al 0.00 0.00 4.04; Rh -4.04 -0.69 2.09; Rh 4.04 -0.69 2.09; Rh 4.03 2.33 -0.08; Rh 0.00 -4.65 -0.08; Rh -4.03 2.33 -0.08; Rh 4.03 0.78 -2.29; Rh -4.04 0.78 -2.29; O -1.46 -0.81 4.42; O 0.03 1.67 4.42; O 1.43 -0.86 4.42; Rh 1.34 -0.78 -4.49; Rh 0.00 1.55 -4.49; Rh -1.34 -0.78 -4.49; O 0.03 -2.99 4.42; O -2.60 1.46 4.42; O 2.57 1.52 4.42; Rh -5.37 0.00 -0.10; Rh 5.37 0.00 -0.12; Rh -2.70 1.56 -4.50; Rh 2.70 1.56 -4.50; Rh 0.00 -3.11 -4.50; O -4.00 -0.66 4.42; O 2.57 -3.13 4.42; O 1.43 3.79 4.42; Rh 5.44 1.50 2.09; Rh -5.45 1.50 2.09; Al -1.34 -2.33 5.40; Al -1.35 2.33 5.40; Al 2.69 0.00 5.40; Rh -5.37 -1.55 -2.29; Rh 5.37 -1.55 -2.29; O 4.07 -0.66 4.42; Rh 1.35 3.87 -4.48; Rh 2.68 -3.10 -4.49; Rh -4.03 -0.77 -4.49; Rh -2.68 -3.10 -4.48; Rh -1.35 3.87 -4.49; Rh 4.03 -0.77 -4.49; Al -4.03 2.33 4.02; Al 0.00 -4.65 4.02; Al 4.03 2.33 4.02; Al -2.69 0.00 5.66; Al 1.35 -2.33 5.66; Al 1.35 2.33 5.66; Rh 0.00 0.00 -6.69; O -1.34 0.87 6.58; O -0.09 -1.59 6.58; O 1.42 0.72 6.58; Rh 6.64 -0.81 2.09; Rh -6.64 -0.81 2.09; Rh -6.72 0.77 -2.29; Rh 6.72 0.77 -2.29; O 5.46 1.46 4.42; Rh -1.34 -2.33 -6.68; Rh -1.34 2.33 -6.68; Rh 2.69 0.00 -6.68; Rh -2.69 0.00 -6.70; Rh 1.34 2.33 -6.70; Rh 1.34 -2.33 -6.70; O -2.60 -1.60 6.58; O -0.09 3.06 6.58; O 2.69 -1.45 6.58; Al 0.00 0.00 7.52; Al -5.37 0.00 5.40; O -1.34 -3.78 6.58; O -2.60 3.05 6.58; O 3.94 0.73 6.58; O -4.12 0.73 6.58; Al 5.38 0.00 5.66; O 6.60 -0.80 4.42; Rh 4.03 2.33 -6.69; Rh -4.03 2.33 -6.69; Rh 0.00 -4.65 -6.69; Al -1.34 -2.33 8.00; Al -1.34 2.33 8.00; Al 2.69 0.00 8.00; Rh -5.37 0.00 -6.68; Rh 5.37 0.00 -6.70; O -5.37 -1.45 6.58; Al -4.03 -2.33 7.52; Al -4.03 2.33 7.52; O -1.26 -0.70 8.79; O 0.02 1.44 8.79; O 1.24 -0.74 8.79; Rh -1.34 0.79 -8.86; Rh 1.35 0.77 -8.86; Rh -0.01 -1.56 -8.86; O 0.02 -3.21 8.79; O -2.79 1.59 8.79; O 2.77 1.62 8.79; O -6.64 0.72 6.58; Rh 2.69 -1.54 -8.86; Rh -2.68 -1.56 -8.86; Rh -0.01 3.10 -8.86; Al -5.37 0.00 8.00; O -4.01 -0.88 8.79; O 2.77 -3.03 8.79; O 1.24 3.92 8.79; O 4.05 -0.88 8.79; Rh -1.34 -3.87 -8.86; Rh -2.68 3.09 -8.86; Rh 4.02 0.77 -8.86; Rh -4.04 0.77 -8.86; Al 0.00 0.00 10.10; Al -2.69 0.00 9.84; Al 1.34 -2.33 9.84; Al 1.34 2.33 9.84; O 5.27 1.59 8.79; Rh -5.37 -1.54 -8.86; Al -8.06 0.00 7.52; O 0.08 -1.55 10.96; O -1.38 0.71 10.96; O 1.31 0.84 10.96; Al -4.03 2.33 10.10; Al -4.03 -2.33 10.10; Rh -1.34 -0.76 -11.02; Rh 1.34 -0.78 -11.02; Rh 0.01 1.55 -11.02; O 6.80 -0.70 8.79; Rh -6.71 0.77 -8.86; Al 5.38 0.00 9.84; O -2.72 -1.49 10.96; O 0.08 3.10 10.96; O 2.65 -1.62 10.96; Rh -2.70 1.54 -11.02; Rh 0.01 -3.11 -11.02; Rh 2.69 1.56 -11.02; O -3.95 0.77 10.96; O 1.31 -3.81 10.96; O 2.65 3.04 10.96; O 4.11 0.77 10.96; Rh -4.02 -0.78 -11.02; Rh 2.69 -3.09 -11.02; Rh 1.34 3.87 -11.02; Rh 4.04 -0.78 -11.02; Al -1.34 -2.33 11.55; Al -1.34 2.33 11.55; Al 2.69 0.00 11.55; O 5.34 -1.49 10.96; Rh 5.37 1.54 -11.02; Al -5.37 0.00 11.55; O 6.68 0.71 10.96; Al -8.06 0.00 10.10; Rh 6.72 -0.76 -11.02"}, "notes_on_the_results": {"doubts": ["Some forms at the interface were set aside, since their host stayed below the clean cell's energy without the guest. So that cell isn't its own lowest form.", "A form at the interface that relaxed about 0.4 eV lower isn't counted, since in it the host took a lower form of its own, whose gain isn't in that figure.", "In r²SCAN, at the interface, the cell without the guest is magnetic, which may be an artefact."]}, "run_times": ["relaxations with the learned potential PET-MAD, which propose the guest's sites, 3 runs (108 to 164 atoms): 141 to 336 s each on 16 vCPUs (AMD EPYC, Intel Xeon).", "r²SCAN relaxation, 14 runs (108 to 164 atoms): 141 to 1,339 s each on 8 vCPUs (AMD EPYC, AMD EPYC 9755, Intel Xeon).", "r²SCAN single point, with a search for lower electronic states, in the DFT code, 9 runs (108 to 164 atoms): 40 to 174 s each on one H100.", "r²SCAN single point, with a search for lower electronic states, in the DFT code (108 atoms): 659 s on 16 vCPUs (Intel Xeon).", "PBEsol stresses of the perfect crystal, for its lattice, in the DFT code (1 atoms): 6 s on 16 vCPUs (AMD EPYC).", "PBEsol single point, with a search for lower electronic states, in the DFT code (108 atoms): 198 s on 16 vCPUs (AMD EPYC).", "PBEsol single point, with a search for lower electronic states, in the DFT code, 2 runs (108 to 164 atoms): 31 to 33 s each on one H200.", "RPBE stresses of the perfect crystal, for its lattice, in the DFT code (1 atoms): 5 s on 16 vCPUs (AMD EPYC).", "RPBE single point, with a search for lower electronic states, in the DFT code (108 atoms): 251 s on 16 vCPUs (Intel Xeon).", "RPBE single point, with a search for lower electronic states, in the DFT code, 6 runs (108 to 164 atoms): 22 to 61 s each on one H100.", "PBEsol single point, with a search for lower electronic states, in the DFT code, 4 runs (164 atoms): 32 to 54 s each on one H100.", "r²SCAN relaxation (164 atoms): 21 s on one H200.", "r²SCAN relaxation, 3 runs (164 atoms): 15 to 18 s each on one H100."]}